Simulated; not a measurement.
{"property": "binding energies and charge levels of a defect pair", "host": "θ-Al₂O₃", "formula": "Al2O3", "space_group": "C2/m", "defect": "Mg on a site of Al next to N on a site of O", "symbol": "Mg_Al–N_O", "method": "The defects' values and the gaps are calculated by DFT, and not measured. The main ones are the hybrid HSE06's, with PBE0's and r²SCAN's beside them where those were obtained. The program is the DFT code, a plane-wave PAW code, at 420 eV, with one mean-value k-point in each supercell. In every functional the cell is held at r²SCAN's lattice, and the host's sites and the distances between them are r²SCAN's. At each charge r²SCAN relaxed many starts in the small cell (sites, bonds made or broken, spins and random moves), and the best of those in the main cell. HSE06 then relaxed the best few at the charges that might be stable, with further starts where a carrier might settle on one atom. PBE0, whose gap is wider, relaxed HSE06's lowest states again. Charged cells have Kumagai and Oba's correction (Phys. Rev. B 89, 195205), by our own code, with the static permittivity. Band edges are the perfect crystal's in the same functional, a hybrid's from a coarse mesh plus r²SCAN's change to a fine one, and they aren't shifted to the measured gap. As a check of the size, r²SCAN's lowest structures were relaxed again in the large cell. There is no spin–orbit coupling, dispersion term or vibrational energy. Each run's spin is collinear and fixed. Open shells with no net spin were tried only on dangling bonds in a covalent crystal, or where some moments had turned over by themselves. Holes on separate anions were mostly tried only with parallel spins, so their net spin is undecided.", "known_error": "Against 60 measured levels of pairs, most of them in Si and none a deep one in an oxide, this method's HSE06 missed by 0.09 eV on average and by at most 0.42, so close levels or spins may be in the wrong order, and 14 of the 60 came out metastable or at or beyond a band's edge. Against 18 measured binding energies HSE06 missed by 0.21 eV on average and by at most 0.74, nearly always binding too strongly. Other functionals' values weren't checked against measurements. Levels in wide-gap oxides and nitrides are probably less sure, since they move with the share of exact exchange. The large cell moved about 95% of r²SCAN's levels and bindings by 0.09 eV or less, though it tends to move a layered host's further. Searching 61 defects again, with three times the random moves, found a lower state in HSE06 for 5 of them, by 0.2 to 0.5 eV, and at 7 of 183 stable charges.", "definitions": "The two parts are nearest neighbours of their kinds of site, except where an atom has left its site and joins them, and an interstitial lies beside its partner or on an atom beside it. A binding energy is the separate parts' energy less the pair's, so it's positive where they attract. At a fixed charge the parts share it in the cheapest way that their counted states allow, which may leave a hole (h⁺) or an electron (e⁻) to the crystal. At a given Fermi level each has its own stable charge, and electrons come and go at that level. A neutral defect is the lowest of its neutral state and its charged ones with their carriers given to the crystal, at the band's edge or self-trapped. Each charge has the lowest sites, shape and spin that were found for it, so a level may join states on unlike sites. Levels are thermodynamic. Stable charges, structures and unlabelled values are HSE06's. A level at or just beyond an edge is of a localised state, and may lie inside the real gap, above all where HSE06's is too narrow. Another functional's values are for the same charges, from its own valence band, and may lie outside its own gap. They're left out where no such state was obtained in it, or its lowest isn't counted. A state isn't counted if a carrier has over 30% of its weight spread on the far half of the atoms, so shallow, hydrogen-like levels are missing, and such a donor or acceptor shows as charged across the gap. Nor is one in which the host breaks down at an extreme charge, by joining its anions with more holes than the parts bring or by further atoms leaving their sites, though most that have a milder charge's shape do count, as do most pairs with v_O at +2. Such states weren't searched in full. A state's energy is its cell's less the perfect cell's, with its electrons exchanged at the valence band's top and no reservoir for its atoms. Its nearest atoms are in Å from its middle. An atom's moment is the spin in its share of the cell, which can be a neighbour's dangling bond's. A small v is a vacancy.", "notes_with_values_in_HSE06_unless_they_name_another_method": ["Some of these results are doubtful; see the notes after them."], "band_gap_eV": {"HSE06": 6.57, "PBE0": 7.32, "r2SCAN": 5.55}, "binding_energies": {"at_fixed_charge": [{"reaction": "Mg_Al(0) + N_O(+3) → Mg_Al–N_O(+3)", "doubt": "Undecided, since in HSE06 it would move by +0.7 eV with the rearranged states that aren't counted.", "binding_eV": {"HSE06": 1.4, "PBE0": 1.39, "r2SCAN": 1.01, "r2SCAN_in_the_large_cell": 1.0}}, {"reaction": "Mg_Al(0) + N_O(+2) → Mg_Al–N_O(+2)", "binding_eV": {"HSE06": 1.41, "PBE0": 1.41, "r2SCAN": 0.72, "r2SCAN_in_the_large_cell": 0.74}}, {"reaction": "Mg_Al(-1) + N_O(+2) → Mg_Al–N_O(+1)", "binding_eV": {"HSE06": 1.29, "PBE0": 1.29, "r2SCAN": 1.3, "r2SCAN_in_the_large_cell": 1.28}}, {"reaction": "Mg_Al(-1) + N_O(+1) → Mg_Al–N_O(0)", "binding_eV": {"HSE06": 0.33, "PBE0": 0.33, "r2SCAN": 0.42, "r2SCAN_in_the_large_cell": 0.41}}, {"reaction": "Mg_Al(-1) + N_O(0) → Mg_Al–N_O(-1)", "binding_eV": {"HSE06": -0.29, "PBE0": -0.29, "r2SCAN": -0.29, "r2SCAN_in_the_large_cell": -0.3}}, {"reaction": "Mg_Al(-1) + N_O(-1) → Mg_Al–N_O(-2)", "binding_eV": {"HSE06": -1.04, "PBE0": -1.04, "r2SCAN": -1.04, "r2SCAN_in_the_large_cell": -1.04}}], "by_fermi_level_in_HSE06": [{"fermi_level": "the valence band's top", "reaction": "Mg_Al(+1) + N_O(+3) + e⁻ → Mg_Al–N_O(+3)", "doubt": "Undecided, since in HSE06 it would move by +0.8 eV with the rearranged states that aren't counted.", "binding_eV": {"HSE06": 1.22}}, {"fermi_level": "mid-gap", "reaction": "Mg_Al(-1) + N_O(-1) → Mg_Al–N_O(-1) + e⁻", "binding_eV": {"HSE06": -0.92}}, {"fermi_level": "the conduction band's bottom", "reaction": "Mg_Al(-1) + N_O(-1) → Mg_Al–N_O(-2)", "binding_eV": {"HSE06": -1.04}}], "between_neutral_defects_in_HSE06": {"binding_eV": {"HSE06": 1.06}, "with_their_carriers_in_the_crystal": []}, "further_apart_in_r2SCAN": {"charge": -2, "about": "Some pairings beyond nearest neighbours, on the nearest pair's kinds of site, each relaxed once at its spin, with no search. A negative energy means that it's bound more strongly.", "pairings": [{"sites_apart_Å": 3.5, "energy_above_the_nearest_pair_eV": {"r2SCAN": -0.49}}, {"sites_apart_Å": 4.37, "energy_above_the_nearest_pair_eV": {"r2SCAN": -0.64}}]}}, "stable_charges_in_HSE06": [3, 2, 1, 0, -1, -2], "charge_transition_levels": [{"transition": "(+3/+2)", "above_valence_band_eV": {"HSE06": 0.39, "PBE0": 0.77, "r2SCAN": -0.33, "r2SCAN_in_the_large_cell": -0.41}, "below_conduction_band_in_HSE06_eV": 6.18}, {"transition": "(+2/+1)", "above_valence_band_eV": {"HSE06": 0.69, "PBE0": 1.08, "r2SCAN": -0.34, "r2SCAN_in_the_large_cell": -0.34}, "below_conduction_band_in_HSE06_eV": 5.88}, {"transition": "(+1/0)", "above_valence_band_eV": {"HSE06": 1.53, "PBE0": 1.92, "r2SCAN": 0.53, "r2SCAN_in_the_large_cell": 0.55}, "below_conduction_band_in_HSE06_eV": 5.04}, {"transition": "(0/-1)", "above_valence_band_eV": {"HSE06": 1.92, "PBE0": 2.3, "r2SCAN": 0.98, "r2SCAN_in_the_large_cell": 0.99}, "below_conduction_band_in_HSE06_eV": 4.65}, {"transition": "(-1/-2)", "above_valence_band_eV": {"HSE06": 3.41, "PBE0": 3.81, "r2SCAN": 2.65, "r2SCAN_in_the_large_cell": 2.64}, "below_conduction_band_in_HSE06_eV": 3.16}], "parts_alone": {"Mg_Al": {"stable_charges_in_HSE06": [1, 0, -1], "charge_transition_levels": [{"transition": "(+1/0)", "above_valence_band_eV": {"HSE06": 0.18, "PBE0": 0.56}, "below_conduction_band_in_HSE06_eV": 6.39}, {"transition": "(0/-1)", "above_valence_band_eV": {"HSE06": 0.57, "PBE0": 0.95, "r2SCAN": 0.24, "r2SCAN_in_the_large_cell": 0.21}, "below_conduction_band_in_HSE06_eV": 6.0}]}, "N_O": {"stable_charges_in_HSE06": [3, 2, 1, 0, -1], "charge_transition_levels": [{"transition": "(+3/+2)", "above_valence_band_eV": {"HSE06": 0.41, "PBE0": 0.79, "r2SCAN": -0.63, "r2SCAN_in_the_large_cell": -0.67}, "below_conduction_band_in_HSE06_eV": 6.16}, {"transition": "(+2/+1)", "above_valence_band_eV": {"HSE06": 0.57, "PBE0": 0.96, "r2SCAN": -0.34, "r2SCAN_in_the_large_cell": -0.33}, "below_conduction_band_in_HSE06_eV": 6.0}, {"transition": "(+1/0)", "above_valence_band_eV": {"HSE06": 1.3, "PBE0": 1.69, "r2SCAN": 0.27, "r2SCAN_in_the_large_cell": 0.28}, "below_conduction_band_in_HSE06_eV": 5.27}, {"transition": "(0/-1)", "above_valence_band_eV": {"HSE06": 2.65, "PBE0": 3.05, "r2SCAN": 1.9, "r2SCAN_in_the_large_cell": 1.9}, "below_conduction_band_in_HSE06_eV": 3.92}]}}, "states": [{"method": "HSE06", "charge": 3, "stable_for_fermi_levels_eV": [0.0, 0.39], "net_spin_μB": 1, "structure": "One Mg lies between the sites, with 5 O at 1.85 to 2.17 Å, 1 N at 2.09 Å and 1 Al at 2.39 Å. One N lies 0.94 Å from a 4-fold site of Al, with 1 O at 1.15 Å and 1 Mg at 2.09 Å. A 3-fold site of O is empty, 1.90 Å from the Mg and 1.59 Å from the N. Those two atoms are 2.09 Å apart. Of the host's other atoms, these have drawn together: Al–O from 3.21 to 1.97 Å. Of the host's other atoms, these have drawn apart: Al–O from 1.87 to 2.46 Å. Its largest moments, in μB, are 0.61 on N and 0.29 on O.", "energy_eV": {"HSE06": -1199.75}, "of_which_Kumagai_Oba_correction_eV": 1.604, "nearest_atoms": ["Mg 0.11 -0.82 0.90", "N -0.65 0.06 -0.84", "O -0.95 -0.56 -1.76", "O 0.67 -2.25 -0.12", "O -1.79 -0.67 1.02", "O 0.08 -2.03 2.57", "O 0.06 0.66 2.43", "Al 2.68 0.78 0.27", "O 2.16 -0.62 1.55", "Al 1.13 -0.66 3.05", "O -0.81 2.25 -2.20", "O 2.58 2.17 -0.87", "Al -1.12 2.73 -0.57"], "next_state_found": {"method": "HSE06", "higher_by_eV": {"HSE06": 0.04}, "net_spin_μB": 1, "structure": "One Mg lies between the sites, with 6 O at 1.85 to 2.20 Å, 1 N at 2.29 Å and 1 Al at 2.34 Å. One N lies 0.88 Å from a 4-fold site of Al, with 2 O at 1.37 to 1.38 Å and 1 Mg at 2.29 Å. A 3-fold site of O is empty, 3.25 Å from the Mg and 1.07 Å from the N. Those two atoms are 2.29 Å apart. Of the host's other atoms, these have drawn apart: O–Al from 1.87 to 2.55 Å and O–Al from 1.87 to 2.50 Å. Its largest moments, in μB, are 0.70 on N, 0.13 on O and 0.12 on O."}}, {"method": "HSE06", "charge": 2, "stable_for_fermi_levels_eV": [0.39, 0.69], "net_spin_μB": 0, "structure": "One Mg lies on a 6-fold site of Al, with 5 O at 1.93 to 2.09 Å. One N lies between the sites, with 2 O at 1.43 to 1.46 Å and 2 Al at 1.97 to 2.23 Å. A 3-fold site of O is empty, 2.06 Å from the Mg and 1.34 Å from the N. Those two atoms are 3.36 Å apart. Of the host's other atoms, these have drawn apart: O–Al from 1.87 to 2.53 Å and Al–O from 1.87 to 2.75 Å.", "energy_eV": {"HSE06": -1199.36}, "of_which_Kumagai_Oba_correction_eV": 0.812, "nearest_atoms": ["Mg 0.45 1.41 -1.03", "N -0.53 -1.23 0.80", "O -1.92 -1.39 1.11", "O -0.07 -2.58 0.50", "O 2.30 1.25 -0.52", "Al 0.50 -0.28 2.19", "O 0.02 2.83 0.26", "O 0.54 2.87 -2.36", "O -1.49 1.21 -1.56", "Al 0.43 -1.70 -1.15", "O 0.55 -0.27 -2.27", "Al 0.57 -3.06 2.14", "Al -2.77 -1.60 -0.50"], "next_state_found": {"method": "HSE06", "higher_by_eV": {"HSE06": 0.19}, "net_spin_μB": 0, "structure": "One Mg lies between the sites, with 6 O at 1.85 to 2.31 Å. One N lies between the sites, with 2 O at 1.40 to 1.54 Å and 2 Al at 1.97 to 2.23 Å. A 4-fold site of Al is empty, 1.11 Å from the Mg and 1.85 Å from the N. A 3-fold site of O is empty, 2.86 Å from the Mg and 1.46 Å from the N. The two empty sites are 1.75 Å apart. Those two atoms are 2.66 Å apart."}}, {"method": "HSE06", "charge": 1, "stable_for_fermi_levels_eV": [0.69, 1.53], "net_spin_μB": 1, "structure": "One Mg lies on a 6-fold site of Al, with 5 O at 1.94 to 2.07 Å. One N lies 0.84 Å from a 3-fold site of O, with 1 O at 1.37 Å and 2 Al at 1.91 to 2.10 Å. Those two atoms are 2.75 Å apart. Of the host's other atoms, these have drawn apart: O–Al from 1.87 to 2.96 Å. Its largest moments, in μB, are 0.71 on N and 0.20 on O.", "energy_eV": {"HSE06": -1198.669}, "of_which_Kumagai_Oba_correction_eV": 0.223, "nearest_atoms": ["Mg 0.44 1.03 -0.80", "N -0.44 -1.03 0.80", "O -1.70 -1.46 1.14", "Al 0.54 -0.54 2.36", "O 2.32 0.92 -0.30", "O 0.04 2.50 0.47", "O 0.55 2.52 -2.14", "O -1.49 0.90 -1.37", "O 0.56 -0.62 -2.06", "Al 0.40 -2.08 -0.81", "O 0.11 -3.49 0.40"], "next_state_found": {"method": "HSE06", "higher_by_eV": {"HSE06": 0.82}, "net_spin_μB": 1, "structure": "One N lies between the sites, with 1 O at 1.41 Å, 1 Al at 1.90 Å and 1 Mg at 2.05 Å. One Mg lies 0.33 Å from a 6-fold site of Al, with 5 O at 1.87 to 2.13 Å and 1 N at 2.05 Å. A 4-fold site of O is empty, 1.18 Å from the N and 2.14 Å from the Mg. Those two atoms are 2.05 Å apart. Its largest moments, in μB, are 0.74 on N and 0.12 on O."}}, {"method": "HSE06", "charge": 0, "stable_for_fermi_levels_eV": [1.53, 1.92], "net_spin_μB": 0, "structure": "One Mg lies on a 6-fold site of Al, with 5 O at 1.99 to 2.14 Å and 1 N at 2.09 Å. One N lies 0.56 Å from a 3-fold site of O, with 1 O at 1.56 Å, 2 Al at 1.87 to 1.88 Å and 1 Mg at 2.09 Å. Those two atoms are 2.09 Å apart.", "energy_eV": {"HSE06": -1197.14}, "of_which_Kumagai_Oba_correction_eV": 0, "nearest_atoms": ["Mg -1.04 0.00 0.11", "N 1.04 0.00 -0.11", "O 1.31 0.00 -1.66", "Al 1.87 -1.50 0.64", "Al 1.87 1.50 0.64", "O -1.30 1.58 1.29", "O -1.30 -1.58 1.29", "O -2.91 0.00 -0.60", "O -0.88 1.59 -1.30", "O -0.87 -1.59 -1.30"], "next_state_found": {"method": "HSE06", "higher_by_eV": {"HSE06": 0.11}, "net_spin_μB": 2, "structure": "One Mg lies on a 6-fold site of Al, with 5 O at 1.94 to 2.10 Å and 1 N at 2.34 Å. One N lies 0.32 Å from a 3-fold site of O, with 2 Al at 1.88 to 1.99 Å and 1 Mg at 2.34 Å. Those two atoms are 2.34 Å apart. Its largest moments, in μB, are 1.70 on N."}}, {"method": "HSE06", "charge": -1, "stable_for_fermi_levels_eV": [1.92, 3.41], "net_spin_μB": 1, "structure": "One Mg lies on a 6-fold site of Al, with 1 N at 2.01 Å and 5 O at 2.02 to 2.14 Å. One N lies on a 3-fold site of O, with 2 Al at 1.79 Å and 1 Mg at 2.01 Å. Those two atoms are 2.01 Å apart. Its largest moments, in μB, are 0.85 on N.", "energy_eV": {"HSE06": -1195.219}, "of_which_Kumagai_Oba_correction_eV": 0.188, "nearest_atoms": ["Mg -0.99 0.00 -0.16", "N 0.99 0.00 0.16", "Al 1.91 -1.51 0.45", "Al 1.91 1.51 0.45", "O -1.34 1.60 1.01", "O -1.34 -1.60 1.02", "O -2.87 0.00 -0.89", "O -0.81 -1.58 -1.60", "O -0.81 1.58 -1.60"], "next_state_found": {"method": "HSE06", "higher_by_eV": {"HSE06": 0.14}, "net_spin_μB": 1, "structure": "One Mg lies on a 6-fold site of Al, with 5 O at 1.98 to 2.15 Å and 1 N at 2.05 Å. One N lies on a 3-fold site of O, with 2 Al at 1.80 to 1.88 Å and 1 Mg at 2.05 Å. Those two atoms are 2.05 Å apart. Its largest moments, in μB, are 0.86 on N."}}, {"method": "HSE06", "charge": -2, "stable_for_fermi_levels_eV": [3.41, 6.57], "net_spin_μB": 0, "structure": "One Mg lies on a 6-fold site of Al, with 5 O at 2.00 to 2.16 Å and 1 N at 2.06 Å. One N lies on a 4-fold site of O, with 3 Al at 1.76 to 1.87 Å and 1 Mg at 2.06 Å. Those two atoms are 2.06 Å apart.", "energy_eV": {"HSE06": -1191.813}, "of_which_Kumagai_Oba_correction_eV": 0.786, "nearest_atoms": ["Mg -0.07 0.76 0.69", "N 0.07 -0.76 -0.69", "Al 1.36 -0.66 -1.87", "Al -1.67 -0.64 -1.30", "Al -0.08 -2.04 0.67", "O 1.89 0.82 1.10", "O -0.50 -0.78 1.95", "O -0.45 2.39 1.89", "O -2.03 0.86 0.00", "O 0.06 2.40 -0.72", "O -1.97 -2.21 0.08"]}], "search": {"charges_tried": [-4, -3, -2, -1, 0, 1, 2, 3, 4], "r2SCAN_relaxations_in_the_small_cell": 534, "r2SCAN_relaxations_in_the_main_cell": 67, "HSE06_relaxations": 47}, "host_crystal": {"lattice": "relaxed in r²SCAN", "primitive_cell_Å": ["0.0000 2.9092 0.0000", "-1.3529 0.0000 5.4543", "5.9033 -1.4546 -0.0127"], "atoms_Å": ["Al 0.6674 0.0000 1.6106", "Al 3.8830 1.4546 3.8310", "Al 3.7904 0.0000 0.9883", "Al 0.7599 1.4546 4.4533", "O 1.0732 0.0000 3.3170", "O 3.4771 1.4546 2.1246", "O 1.9574 0.0000 0.3608", "O 2.5929 1.4546 5.0808", "O 4.8216 0.0000 4.1177", "O -0.2713 1.4546 1.3239"], "static_permittivity_in_r2SCAN_xx_yy_zz": [8.1, 8.5, 8.4], "supercells": {"small": {"atoms": 100, "nearest_image_Å": 10.2}, "main": {"atoms": 190, "nearest_image_Å": 12.9, "matrix": [[4, -1, 0], [1, -1, -2], [3, 2, 1]], "k_point": [0.188, 0.353, 0.25]}, "large": {"atoms": 380, "nearest_image_Å": 16.2}}}, "notes_on_the_results": {"notes_with_values_in_HSE06_unless_they_name_another_method": ["Mg_Al–N_O(+3) has rearranged so that the N lies 0.94 Å from a site of Al, so its binding and levels aren't those of a plain pair on nearest sites.", "Mg_Al–N_O(+3) has a state in which atoms of the host have joined or left their sites, which isn't counted, whether the host or a guest holds the further holes. It would lie under the less positive charges for a Fermi level below 0.89 eV. The state that is given lies 0.70 eV above it.", "Mg_Al–N_O(+4) has a state in which atoms of the host have joined or left their sites, which isn't counted, whether the host or a guest holds the further holes. It would lie under the less positive charges for a Fermi level below 0.81 eV.", "N_O(+4) has a state in which atoms of the host have joined or left their sites, which isn't counted, whether the host or a guest holds the further holes. It would lie under the less positive charges for a Fermi level below 0.47 eV.", "N_O(+5) has a state in which atoms of the host have joined or left their sites, which isn't counted, whether the host or a guest holds the further holes. It would lie under the less positive charges for a Fermi level below 0.30 eV."]}, "run_times": ["search of many r²SCAN relaxations, four at a time, in the small cell, 11 runs (100 atoms): 770 to 2,491 s each on 16 vCPUs (AMD EPYC).", "r²SCAN relaxation, in the main cell, 70 runs: 33 to 267 s each on 8 vCPUs (AMD EPYC, Intel Xeon).", "HSE06 band edges, in the primitive cell (10 atoms): 11 s on 32 vCPUs (AMD EPYC).", "r²SCAN band edges, in the primitive cell, 2 runs (10 atoms): 6 to 38 s each on 32 vCPUs (AMD EPYC).", "HSE06 relaxation, in the main cell, 48 runs: 5 to 21 s each on one H100.", "r²SCAN relaxation, in the large cell, 7 runs: 4 to 10 s each on one H100.", "PBE0 relaxation, in the main cell, 7 runs: 5 to 9 s each on one H100.", "PBE0 band edges, in the primitive cell (10 atoms): 12 s on 32 vCPUs (AMD EPYC)."]}